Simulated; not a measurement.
{"formula": "Sc3CSbN", "space_group": "P-3m1", "property": "Bader charges", "method": {"name": "r²SCAN, with Bader's analysis of the density", "program": "our DFT code", "known_error": "In our tests on over 100 crystals, our DFT code's and VASP's mean charges of an element differed by 0.01 e in the median, and by about 0.3 e at most, in perchlorates, where our DFT code's match a calculation with all the electrons."}, "notes": ["Sites are numbered by element in the order of the structure's list, and are given only where an element's atoms differ by 0.05 e or more.", "A Bader charge is not an oxidation state: in a salt it's usually smaller, and in an alloy it also counts how the atoms share the space.", "Our own script averages the atoms' charges, and gives any maximum of the density on a bond between two like atoms of a non-metal or metalloid to those atoms.", "Electrons between the atoms, as in an electride, count as an atom's unless the density has a maximum there.", "The values leave out spin–orbit coupling."], "structure": {"cell": {"a": 3.332, "c": 19.679}, "sites": [["Sc", "1a", 0, 0, 0], ["Sc", "1b", 0, 0, 0.5], ["Sc", "2d", "1/3", "2/3", 0.1235], ["Sc", "2d", "1/3", "2/3", 0.3733], ["C", "2d", "1/3", "2/3", 0.5736], ["Sb", "2c", 0, 0, 0.2425], ["N", "2d", "1/3", "2/3", 0.9329]], "relaxed_in": "r²SCAN", "starting_structure": "a calculated one from the Open Quantum Materials Database"}, "values": {"mean_charges_e": {"Sc": 1.69, "C": -2.14, "Sb": -0.95, "N": -1.98}, "charges_of_unlike_sites_e": {"Sc1": 1.78, "Sc2": 1.78, "Sc3": 1.66, "Sc4": 1.62}, "mean_basin_volumes_Å3": {"Sc": 10.2, "C": 17.5, "Sb": 31.2, "N": 15.4}}, "ground_state": {"method": "r²SCAN", "program": "our DFT code", "energy_above_hull_meV_per_atom": 93, "magnetic_order": "none"}, "run_times": {"this_property": ["Our DFT code, r²SCAN single point with Bader charges (12 atoms, 450 k-points): 15 s on 4 vCPUs (AMD EPYC)."]}}